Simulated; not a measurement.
{"formula": "VCrRh6", "space_group": "P4/mmm", "property": "magnetic ground state among collinear orders", "method": {"name": "r²SCAN", "program": "dft", "known_error": "On metals of V to Ni other than oxides and halides in our tests, it told rightly whether a magnet has a net moment or is an antiferromagnet in 82 of 96, made strong magnets' net moments 14% too large on average, and gave moments to 13 of 22 that have no magnetic order. Its competing phases and elements may have used any of our builds. Put on one zero, their energies agreed within 0.13 meV per atom in nine of ten, but about one magnetic run in fifty ended in another state."}, "notes": ["The moments are spins alone, and a site's is that within a sphere whose radius is about 0.4 of its atom's shortest bond.", "r²SCAN puts the magnetic metals Cr, Fe and Co too low in energy beside many of their compounds, so one that has been made can seem unstable, most of all where that element is among its competing phases.", "Plain r²SCAN's moments in the antiferromagnetic metals that we tested were about right where the measured ones are large, but 1 to 2 μB too high where those are about 2 μB or less. Plain r²SCAN also gives moments, small or large, to many metals that have no magnetic order."], "caution": "Some of these results are doubtful; see the notes after them.", "structure": {"cell": {"a": 5.352, "c": 3.777}, "sites": [["V", "1a", 0, 0, 0], ["Cr", "1c", 0.5, 0.5, 0], ["Rh", "2f", 0, 0.5, 0], ["Rh", "4k", 0.2486, 0.2486, 0.5]], "relaxed_in": "r²SCAN", "starting_structure": "a calculated one from the Alexandria database"}, "values": {"magnetic_order": "antiferromagnetic", "kind_of_order_is_decided_in_this_method": false, "net_moment_μB_per_formula_unit": 0.0, "site_moments_μB": {"V": [0.74, -0.74], "Cr": [2.78, -2.78]}, "list_of_orders": [{"order": "the ground state's order (spins opposed in all of the Cr–Cr pairs at 3.78 Å and none at 5.34 Å)", "energy_meV_per_magnetic_atom": -1.3}, {"order": "parallel spins", "energy_meV_per_magnetic_atom": 0}, {"order": "spins opposed in none of the Cr–Cr pairs at 3.78 Å and all at 5.34 Å", "energy_meV_per_magnetic_atom": 0.5}, {"order": "spins opposed in none of the Cr–Cr pairs at 3.78 Å and 1/4 at 5.34 Å", "energy_meV_per_magnetic_atom": 8.1}]}, "ground_state": {"method": "r²SCAN", "program": "dft", "energy_above_hull_meV_per_atom": 20}, "notes_on_the_results": {"notes": ["By their coarse meshes of k-points, the list's energies can be several meV off.", "The magnetic order is undecided, since the lowest states are too close to rank with confidence. One of them has a net moment of 1.9 μB per formula unit, and the values are for another. Spins are opposed in all of the Cr–Cr pairs at 3.78 Å and in all of the V–V pairs at 3.78 Å.", "This is the lowest state found from eight collinear starts. The list's distances and energies, per V or Cr atom, are from rougher runs with fewer k-points, on the structure relaxed from parallel spins. With the two compared states relaxed and with the full k-points, this state lies 0.2 meV per V or Cr atom below parallel spins. The list leaves out further states, from +14.7 up.", "By our own fit to the orders' energies, the couplings compete. So a non-collinear order, which this search leaves out, may be lower."]}}